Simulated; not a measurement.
{"formula": "Y2(CN2)3", "space_group": "C2/m", "property": "vacancy", "of": {"defect": "N vacancy", "site": ["N", "4i", 0.0118, 0, 0.2354], "charge": 0}, "method": {"name": "r²SCAN supercell, relaxed in a fixed cell", "program": "dft", "known_error": "In 25 pure metals the vacancy's energy was 0.3 eV from the measured one on average and up to 1.1 eV off, and five vacancies other than O's in compounds with a gap were 0.2 to 1.1 eV too low; no alloy or metallic compound was checked, and of magnetic compounds only two oxides, whose O vacancies were 0.3 and 0.9 eV too high."}, "notes": ["It is in a supercell of 66 atoms that repeats every 10.1 Å.", "In the compound the chemical potential of N is at most its element's, and wherever it is lower, the vacancy costs less by as much.", "This functional tends to spread electrons that may really be localised, with a distortion and a deep level, and no starting structure was made to localise one.", "Only the neutral defect was calculated, though in a crystal with a gap a charged one may cost less.", "An element's sites are numbered in the order in which the structure lists them.", "The remaining notes are on the crystal's structure and ground state.", "The gap in r²SCAN is typically 20 to 30% too narrow, by our tests."], "caution": "Some of these results are doubtful; see the notes after them.", "structure": {"cell": {"a": 14.299, "b": 3.779, "c": 5.22, "beta": 95.95}, "sites": [["Y", "4i", 0.1342, 0, 0.5704], ["C", "2a", 0, 0, 0], ["C", "4i", 0.3284, 0, 0.9057], ["N", "4i", 0.0118, 0, 0.2354], ["N", "4i", 0.31, 0, 0.6682], ["N", "4i", 0.3434, 0, 0.1377]], "relaxed_in": "r²SCAN", "starting_structure": "a calculated one from the Materials Cloud three-dimensional crystals database, as copied in the data set Massive Atomic Diversity"}, "values": {"formation_energy_with_its_atom_put_in_its_element_eV": 3.33, "the_same_with_no_atom_moved_eV": 3.92, "element_as": "N₂ molecules", "change_of_net_moment_muB": null}, "ground_state": {"method": "r²SCAN", "program": "dft", "energy_above_hull_meV_per_atom": 0, "magnetic_order": "none"}, "notes_on_the_results": {"notes": ["Of the sites that DFT relaxed, the cheapest is N1.", "Relaxing moves the nearest atom, C, by 0.27 Å inwards.", "It has no moment in this cell, where both spins share an odd number of electrons equally, though a lone vacancy would have at least one unpaired. The crystal's gap in r²SCAN is 2.78 eV, and the vacancy leaves 1.0 electrons in the conduction band or near it. Electrons or holes crowd the band of so small a cell, and an estimate of that, 0.08 eV, has been taken off the energy. Even so, the vacancy's energy can lie 0.5 eV from a lone one's.", "A learned potential (PET-OMat) gave DFT its first guesses, and found no other low minimum by pushing the atoms around this vacancy. From the undistorted crystal, DFT reached the same energy. Also relaxed: N2, 0.12 eV higher (its largest move is N's 0.37 Å and its highest filled level lies about 2.8 eV above the valence band); N3, 0.14 eV higher (its largest move is N's 0.46 Å and its highest filled level lies about 2.8 eV above the valence band)."]}, "run_times": {"this_property": ["The learned potential PET-OMat, relaxations of a supercell with a vacancy (65 atoms, 3 defect positions): 79 s on 16 vCPUs (Intel Xeon).", "r²SCAN relaxation in a fixed cell, 7 runs (9 k-points): from 17 s (66 atoms, 6 steps) to 34 s (65 atoms, 12 steps) on 16 vCPUs (AMD EPYC), summing to 2.8 min.", "r²SCAN single point, 18 runs (65 atoms): from 8 s (9 k-points) to 28 s (9 k-points, spin-polarised) on 16 vCPUs (AMD EPYC), summing to 5.5 min.", "r²SCAN single point, 2 runs (11 atoms): 9 s (54 k-points) and 17 s (144 k-points) on 4 vCPUs (AMD EPYC).", "Together these used 2.6 vCPU-hours.", "Its runs, timed or not, include those on the perfect crystal, but not any shared ones behind its element's energy."]}}